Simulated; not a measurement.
{"formula": "UFeSi", "space_group": "Pnma", "property": "relaxed structure and formation energy", "method": {"name": "r²SCAN", "program": "dft", "known_error": "On compounds of Pa to Cm in our tests, with or without rVV10, it missed over 50 measured formation enthalpies by 0.07 to 0.08 eV per atom and 147 volumes by 2.2% on average."}, "notes": ["DFT took every step of the relaxation. No distortion of lower symmetry was looked for, except any that an order of spins or orbitals brings, so the crystal may be unstable against one.", "The values with spin–orbit coupling rest on a further run, with no atom moved and the spins started along c. All the others leave it out. With Pa to Cm we haven't tested the coupling's effect on the formation energy against measurement, and it can differ much between functionals and between programs.", "The hull is built from a list of measured and predicted phases of these elements, in the same method. Most of those were relaxed by a learned potential and then loosely by DFT, which in a few left the potential's cell as it was.", "In our tests the cohesive energies of 22 transition metals missed by 0.4 eV per atom on average, and a compound carries its elements' errors in proportion.", "In our tests the cohesive energies of Th to Cm missed by up to 1 eV per atom.", "The states at the Fermi level are averaged over about 0.1 eV.", "r²SCAN puts the magnetic metals Cr, Fe and Co too low in energy beside many of their compounds, so one that has been made can seem unstable, most of all where that element is among its competing phases. In our tests, the formation energies of CoSb, Co₂P, Zr₂Co, HfCo₂, FeGe, FeSi and Cr₃Si lay about 0.1 to 0.2 eV per atom above measured ones, but those of Pt's alloys with Cr or Fe (CrPt₃, FePt, FePt₃ and Fe₃Pt) lay about as far below.", "A partly filled 5f shell has several states in r²SCAN, and a calculation can end in one that is up to 0.1 eV per atom above the lowest, with another gap and another ranking of the magnetic orders. In our tests, r²SCAN's volumes for metals with moments on uranium ran from 4% too small to 7% too large.", "The moments on uranium are the spins alone, without the orbital moment, which opposes the spin and is usually as large or larger. The real moments on uranium, and their order, may be quite different, and in many such metals they vanish.", "Uranium has no stable isotope, so this crystal is radioactive.", "DFT can miss strong correlation in the 5f bands of uranium, so the real states at the Fermi level may be quite different.", "r²SCAN can give a metal moments that are too large, or that the real one lacks, and can choose the wrong order."], "caution": "Some of these results are doubtful; see the notes after them.", "values": {"formation_energy_eV_per_atom": -0.361, "energy_above_hull_meV_per_atom": 0, "cohesive_energy_eV_per_atom": 5.29, "band_gap_eV": 0.0, "states_at_fermi_level_per_eV_per_atom": 0.74, "unenhanced_sommerfeld_coefficient_mJ_per_K2_per_mol_of_atoms": 1.75, "density_g_per_cm3": 10.77, "volume_Å3_per_atom": 16.55, "magnetic_order": "ferrimagnetic", "kind_of_order_is_decided_in_this_method": false, "net_moment_μB_per_formula_unit": 0.53, "formation_energy_with_spin_orbit_eV_per_atom": -0.385, "band_gap_with_spin_orbit_eV": 0.0, "states_at_fermi_level_with_spin_orbit_per_eV_per_atom": 0.92, "dimensions_of_bonding": 3, "is_polar": false, "nearest_neighbours_Å": {"Fe–Si": 2.42, "U–Fe": 2.75}, "neighbours": {"U": "4 Fe (1 at 2.75, 1 at 2.84 and 2 at 2.88 Å), 6 Si (4 at 2.96, 1 at 3.02 and 1 at 3.12 Å) and 4 U (2 at 3.17 and 2 at 3.69 Å) [2 more Fe at 3.52 Å]", "Fe": "4 Si (2 at 2.42, 1 at 2.45 and 1 at 2.46 Å) and 4 U (1 at 2.75, 1 at 2.84 and 2 at 2.88 Å)", "Si": "4 Fe (2 at 2.42, 1 at 2.45 and 1 at 2.46 Å) and 6 U (4 at 2.96, 1 at 3.02 and 1 at 3.12 Å)"}, "shortest_distances_of_other_pairs_Å": {"Fe–Fe": 3.04, "Si–Si": 3.8}, "lowest_mixture_of_other_formulas": [{"formula": "UFe2Si2", "space_group": "I4/mmm", "share_of_atoms": 0.556, "formation_energy_eV_per_atom": -0.42, "structure_is_from": "the Materials Project"}, {"formula": "U2Si", "space_group": "C2/c", "share_of_atoms": 0.222, "formation_energy_eV_per_atom": -0.344, "structure_is_from": "our own calculations"}, {"formula": "U2Fe3Si", "space_group": "P6_3/mmc", "share_of_atoms": 0.222, "formation_energy_eV_per_atom": -0.219, "structure_is_from": "the Materials Project"}], "energy_above_that_mixture_meV_per_atom": -2, "lower_form_from_a_second_start": {"space_group": "Pnma", "cell": {"a": 7.392, "b": 4.115, "c": 6.286}, "sites": [["U", "4c", 0.009, 0.25, 0.158], ["Fe", "4c", 0.3728, 0.25, 0.9285], ["Si", "4c", 0.1928, 0.25, 0.6105]]}}, "measured": ["Measured at an unlisted temperature: a = 6.996 Å, b = 4.060 Å and c = 6.856 Å (Andreev et al., Journal of Alloys and Compounds 335, 91, 2002; COD 1531075). The relaxed volume is 1.9% larger. In the measured cell, the relaxed fractional coordinates put every atom within 0.15 Å of its measured place.", "Measurements find no magnetic order, by magnetic susceptibility, on a single crystal (quoted by Adamska et al., Journal of Alloys and Compounds, 2011).", "Measured: volume 16.23 Å³/atom (diffraction)."], "structure": {"cell": {"a": 7.13, "b": 4.233, "c": 6.578}, "sites": [["U", "4c", 0.0214, 0.25, 0.1781], ["Fe", "4c", 0.356, 0.25, 0.944], ["Si", "4c", 0.195, 0.25, 0.6139]], "relaxed_in": "r²SCAN", "before_relaxation": {"source": "a measured one from the Crystallography Open Database", "space_group": "Pnma", "cell": {"a": 6.996, "b": 4.06, "c": 6.856}, "sites": [["U", "4c", 0.0086, 0.25, 0.176], ["Fe", "4c", 0.3601, 0.25, 0.9232], ["Si", "4c", 0.1969, 0.25, 0.6115]]}}, "notes_on_the_results": {"notes": ["A second start reached a lower form with another magnetic state, so the kind of order isn't decided.", "Started from a learned potential's guess instead, DFT relaxes the crystal into another form, with space group Pnma and 15.94 Å³ per atom, which is 3 meV per atom lower. That form is antiferromagnetic, with moments of up to 1.87 μB within atomic spheres.", "Neighbours in that form: U has 4 Fe (1 at 2.79, 2 at 2.81 and 1 at 3.05 Å), 2 U at 2.86 Å and 6 Si at 2.88 to 3.15 Å [1 more Si at 3.70 Å]. Fe has 4 Si (1 at 2.38 and 3 at 2.40 Å), 4 U (1 at 2.79, 2 at 2.81 and 1 at 3.05 Å) and 2 Fe at 2.93 Å. Si has 4 Fe (1 at 2.38 and 3 at 2.40 Å) and 6 U at 2.88 to 3.15 Å [1 more U at 3.70 Å]. The shortest Si–Si distance is 3.78 Å.", "The other values and the later notes are of the crystal, and not of that form.", "The formation energy is relative to α-U, ferromagnetic bcc Fe and diamond Si.", "No other structure of this formula was found to lie lower.", "The relaxed crystal is itself among the listed phases, one from the Materials Project, and the Materials Project or the COD lists a sample in its space group.", "The magnetic order is undecided, since the lowest states are too close to rank with confidence.", "Spin–orbit coupling's change in the states at the Fermi level is so large that it may come from a sharp peak in the density of states, and is then unreliable."]}, "run_times": {"relaxation_and_ground_state": ["r²SCAN single point, 21 runs: from 36 s (12 atoms, 240 k-points, light settings) to 15 min (12 atoms, 224 k-points, spin-polarised, light settings) on 4 vCPUs, summing to 2.0 h.", "r²SCAN single point, 102 runs (spin-polarised): from 30 s (12 atoms, 224 k-points, light settings) to 10 min (12 atoms, 240 k-points, light settings) on 16 vCPUs, summing to 4.4 h.", "r²SCAN single point, 9 runs (spin-polarised): from 12 s to 1.7 min (both of those: 24 atoms, 120 k-points, light settings) on one H100 GPU, summing to 6.5 min.", "r²SCAN relaxation, 10 runs (spin-polarised): from 77 s (12 atoms, 72 k-points, 8 steps) to 7.6 min (12 atoms, 224 k-points, 10 steps) on 16 vCPUs, summing to 43 min.", "r²SCAN relaxation, 2 runs (12 atoms, spin-polarised): 7.3 min (192 k-points, 7 steps) and 47 min (450 k-points, 8 steps) on 4 vCPUs.", "r²SCAN single point, with its SCF unconverged (12 atoms, 240 k-points, spin-polarised, light settings): 15 min on 4 vCPUs (Intel Xeon 6975P-C).", "r²SCAN single point with band energies (12 atoms, 480 k-points, bands at 219 k-points, spin-polarised): 8.0 min on 4 vCPUs (Intel Xeon Platinum 8259CL).", "r²SCAN single point with density of states (12 atoms, 108 k-points, 864-point k-mesh for the density of states, spin-polarised): 80 s on 4 vCPUs (AMD EPYC 9R45).", "r²SCAN+SOC single point with density of states (12 atoms, 108 k-points, 864-point k-mesh for the density of states): 4.0 min on 16 vCPUs (AMD EPYC).", "Together these used 97 vCPU-hours and 6.5 min of an H100."]}}